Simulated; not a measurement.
{"formula": "Ca2ZnZrS5", "space_group": "Cmc2_1", "property": "refractive index and optical absorption", "method": {"name": "r²SCAN by independent particles, moved to HSE06's gap, without excitons, local fields, phonons or spin–orbit coupling", "program": "dft", "known_error": "In our tests on 54 crystals with direct gaps over 1.2 eV, it missed the refractive index measured below the gap by 3% on average, while Abbe numbers were about a quarter too high, and absorption near the edge was often only half the measured."}, "notes": ["The onsets share the error of HSE06's gap. In our tests on 150 semiconductors to which it gave 1 to 4 eV, HSE06 missed the measured gap by 0.3 eV on average, and was up to about 1 eV too narrow in ionic ones.", "The remaining notes are on the crystal's structure and ground state.", "The gap in r²SCAN is typically 20 to 30% too narrow, by our tests."], "caution": "Some of these results are doubtful; see the notes after them.", "structure": {"cell": {"a": 3.806, "b": 16.546, "c": 12.283}, "sites": [["Ca", "4a", 0, 0.095, 0], ["Ca", "4a", 0, 0.1248, 0.3507], ["Zn", "4a", 0, 0.4417, 0.2229], ["Zr", "4a", 0, 0.2161, 0.639], ["S", "4a", 0, 0.0597, 0.615], ["S", "4a", 0, 0.2769, 0.9939], ["S", "4a", 0, 0.2973, 0.2792], ["S", "4a", 0, 0.3661, 0.6639], ["S", "4a", 0, 0.4998, 0.3887]], "relaxed_in": "r²SCAN", "starting_structure": "a calculated one from the Alexandria database"}, "values": {"refractive_index_at_long_wavelengths": 2.52, "electronic_permittivity": 6.33, "refractive_index_at_589_nm": 2.79, "refractive_index_at_589_nm_by_polarisation": {"along a": 2.89, "along b": 2.74, "along c": 2.75}, "birefringence_at_long_wavelengths": 0.098, "birefringence_at_589_nm": 0.148, "abbe_number": null, "onset_of_direct_absorption_at_1_per_μm_eV": 2.16, "onset_above_band_gap_eV": 0.42, "onset_of_direct_absorption_at_10_per_μm_eV": 3.33, "direct_absorption_at_589_nm_per_μm": 0.5, "efficiency_of_an_ideal_solar_cell_0.5_μm_thick_by_direct_absorption_percent": 15.0}, "ground_state": {"method": "r²SCAN", "program": "dft", "energy_above_hull_meV_per_atom": 60, "magnetic_order": "none"}, "notes_on_the_results": {"notes": ["Every transition is moved up by 0.52 eV, which makes the least direct gap 1.80 eV, as in HSE06. The band gap in HSE06 is 1.75 eV, and without phonons nothing is absorbed between the two.", "The transition across r²SCAN's least direct gap, at Γ, is forbidden or nearly so: its Kane energy 2|p|²/m is under 0.01 eV. The first transition at that point whose mean Kane energy is 1 eV or more lies 1.53 eV higher.", "Direct absorption that is under 1 per μm, but can still matter in a thick piece, begins at the least direct gap of 1.80 eV.", "Some polarisation reaches 1 per μm at 2.11 eV, and at 2.73 eV all of them do, a spread of 0.61 eV. By axis, it is first reached at 2.14 eV along a, 2.73 eV along b and 2.11 eV along c.", "Up to 9 eV, the mean ε₂, smoothed by 0.1 eV, has peaks of 1.3 at 2.9 eV, 8.5 at 3.7 eV and 9.5 at 6.6 eV.", "Light of 589 nm lies above the direct gap, so the index there is the real part of a complex one, which we haven't tested and which can change fast with the wavelength. The mean index rises by 0.1311 from 656 to 486 nm, for an Abbe number of 13.7, which doesn't count, since the crystal absorbs at or near those wavelengths.", "Sunlight (AM1.5G) offers 21.2 mA/cm² above the band gap of 1.75 eV, of which a film 500 nm thick on a mirror, with no reflection at its front, absorbs 11.4 by direct transitions. With only the radiative loss of a perfect absorber with that gap, a film's efficiency would be 15.0%."]}, "run_times": {"this_property": ["HSE06 single point with band energies (18 atoms, 81 k-points, bands at 3 k-points): 51 s on 32 vCPUs (AMD EPYC).", "r²SCAN single point with independent-particle optics, 2 runs (18 atoms, 81 k-points): 55 s (1 k-point for the optics, 56 empty bands) and 15 min (103 empty bands, k·p interpolation between the k-points) on 4 vCPUs (AMD EPYC).", "Together these used 92 vCPU-minutes."]}}